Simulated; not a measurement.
{"formula": "WCr2", "space_group": "Fd-3m", "property": "optical response and colour of a metal", "method": {"name": "r²SCAN", "program": "dft", "known_error": "In our tests on 21 metals, its reflectance near 633 nm missed the measured one by 4 percentage points in the median, but by 19 to 28 in copper, TiN and AuAl₂, and in an earlier test by 38 in VN."}, "notes": ["The spectrum is that of independent particles, without local fields or spin–orbit coupling. The free electrons' damping isn't calculated, but taken as 0.1 eV. The transitions between bands are smeared by 0.1 eV, and their lifetimes, which would smooth peaks and dips, are left out.", "A reflectance is a flat surface's at normal incidence, and the colour is that of its mirror reflection in daylight. They and ε are means over polarisations. The film is free-standing and has that mean ε, and the sunlight is AM1.5G. The sphere is far smaller than the wavelength, and a value for a range is a mean over photon energy. The dip is the lowest clear local minimum from 390 to 750 nm, and its place is only rough.", "The lowest plasmon is taken as the first energy at which ε₁ rises through zero with an ε₂ under 2, or under 5 if that zero is sharp. The strongest peak of energy loss can lie far higher. Over 8 eV ε₁ often grazes zero, so the plasmon can be many eV wide, and another zero could have counted. Its energy hasn't been tested against measurement.", "The remaining notes are on the crystal's structure and ground state.", "r²SCAN puts the magnetic metals Cr, Fe and Co too low in energy beside many of their compounds, so one that has been made can seem unstable, most of all where that element is among its competing phases."], "values": {"unscreened_plasma_energy_of_free_electrons_eV": 3.54, "lowest_plasmon_eV": 10.35, "interband_onset_eV": null, "reflectance_percent": {"450 nm": 60, "550 nm": 62, "633 nm": 60, "650 nm": 60}, "permittivity_at_633_nm": {"ε1": 11, "ε2": 38}, "dip_in_reflectance": {"wavelength_nm": 740, "reflectance_percent": 58}, "interband_ε2": {"0.5 eV": 92, "0.75 eV": 50, "1 eV": 38, "1.25 eV": 41, "1.5 eV": 37, "2 eV": 39, "3 eV": 25, "5 eV": 22}, "colour_CIELAB": {"L*": 83, "a*": -1, "b*": 1, "C*": 2}, "sunlight_absorbed_by_an_opaque_piece_percent": 38, "daylight_through_a_10_nm_film_percent": 11, "absorption_of_a_small_sphere_in_water_um2_per_um3": {"400 to 700 nm": 8.2, "700 to 1350 nm": 3.4}, "mean_interband_ε2_from_800_to_2500_nm": 47}, "structure": {"origin_choice": 2, "cell": {"a": 6.765}, "sites": [["W", "8a", 0.125, 0.125, 0.125], ["Cr", "16d", 0.5, 0.5, 0.5]], "relaxed_in": "r²SCAN", "starting_structure": "a calculated one from the Open Quantum Materials Database"}, "ground_state": {"method": "r²SCAN", "program": "dft", "energy_above_hull_meV_per_atom": 268, "magnetic_order": "none"}, "notes_on_the_results": {"notes": ["The mean ε₁ first rises through zero at 0.91 eV, but with an ε₂ of 40 that is too damped to count as a plasmon. The lowest zero that is sharp, or has little loss, is the plasmon at 10.35 eV.", "The mean ε₂ of the transitions between bands is already over 1 at 0.3 eV, the lowest energy that is looked at, so no onset is given. A clear window, in which it stays under 1 just above the plasmon, is looked for only where the plasmon lies under 5 eV.", "Between 0.5 and 5 eV, a small sphere of it in water absorbs with its most prominent peak at 4.80 eV, where its cross-section for each volume is 29 μm² per μm³ and ε is −5.4 + 18i. The sphere's plasmon needs ε₁ near −3.5 and a small ε₂."]}, "run_times": {"this_property": ["r²SCAN single point with independent-particle optics (6 atoms, 9×9×9 k-mesh, 99 bands, k·p interpolation between the k-points): 31 s on 4 vCPUs (AMD EPYC)."]}}